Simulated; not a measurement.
{"formula": "PbIn2UBr8", "space_group": "P-1", "property": "effective masses", "method": {"name": "r²SCAN+U without spin–orbit coupling or phonons, as the bare bands' conductivity masses, averaged over each edge's carriers at 300 K", "program": "The DFT code and BoltzTraP2 26.3.1", "known_error": "We have no test on magnets or on bands as narrow as its electrons', whose masses depend strongly on the functional and the U, and whose real carriers often hop as small polarons."}, "notes": ["A carrier's mass is the harmonic mean over directions.", "The distance to the next band is the least at one k-point, among the states within 0.1 eV of the edge.", "A density-of-states mass is that of one band with both spins which would hold as many carriers.", "The moments are held in their order, which a real crystal may have lost at 300 K. Another order, even of nearly the same energy, can halve or double a heavy mass.", "Values are capped at 50 mₑ. A heavier mass is only rough, and the interpolation's noise can make it far too light.", "These masses can depend strongly on the U, and with the same U two codes differed by a quarter in one of our tests. Real carriers in such a crystal may hop as small polarons, which are left out.", "In reality an actinide's 5f bands are much changed by spin–orbit coupling and by correlation, which are left out, so the figures for any edge that is made of them are only a rough guide.", "Coordinates of k are in the reciprocal axes of the conventional cell.", "The remaining notes are on the crystal's structure and ground state.", "The ground state's moments on uranium are the spins alone, without the orbital moments that spin–orbit coupling brings. The real moments on uranium, and their order, may be quite different, or they may vanish.", "An order of f orbitals can distort a crystal far more here than it really does.", "In our tests on UO₂, CeO₂ and CeF₃, the gap in r²SCAN+U was about 1 to 3 eV too narrow (against the measured gaps in Chen and Kaltsoyannis, J. Phys. Chem. C 126, 11426, 2022; Lukens et al., Chemical Science, 2023; and Itoh et al., Journal of Luminescence, 2009).", "r²SCAN+U can choose the wrong magnetic order, or give one to a crystal that really has none."], "caution": "Some of these results are doubtful; see the notes after them.", "structure": {"cell": {"a": 7.279, "b": 7.974, "c": 8.861, "alpha": 75.4, "beta": 73.37, "gamma": 74.83}, "sites": [["Pb", "1a", 0, 0, 0], ["In", "2i", 0.4393, 0.38, 0.2684], ["U", "1b", 0, 0, 0.5], ["Br", "2i", 0.17, 0.6484, 0.5546], ["Br", "2i", 0.2224, 0.6262, 0.0245], ["Br", "2i", 0.2519, 0.0713, 0.6562], ["Br", "2i", 0.2597, 0.062, 0.1916]], "relaxed_in": "r²SCAN+U (U = 1 eV on uranium)", "starting_structure": "a calculated one from the Alexandria database"}, "values": {"electron_mass_mₑ": 47, "electron_masses_by_direction_mₑ": {"at 10° from b": 21, "at 19° from the normal to the bc plane": "over 50", "at 19° from c": "over 50"}, "electron_density_of_states_mass_mₑ": 9.3, "effective_density_of_conduction_states_at_300_K_per_cm3": 7.2e+20, "conduction_bottom_at": "zone-boundary point k = (0.5, 0.5, 0)", "distance_to_the_next_conduction_band_of_its_spin_eV": 0.1, "distance_to_the_conduction_bottom_of_the_other_spin_eV": 0.99, "hole_mass_mₑ": 2.7, "hole_masses_by_direction_mₑ": {"at 18° from [111]": 1.9, "at 24° from [01−1]": 2.2, "at 14° from [10−1]": 7.3}, "hole_density_of_states_mass_mₑ": 2.0, "effective_density_of_valence_states_at_300_K_per_cm3": 6.9e+19, "valence_top_at": "zone-boundary point k = (0.5, 0, 0.5)", "distance_to_the_next_valence_band_of_its_spin_eV": 0.24, "distance_to_the_valence_top_of_the_other_spin_eV": 0.03}, "ground_state": {"method": "r²SCAN+U", "program": "dft", "energy_above_hull_meV_per_atom": 61, "magnetic_order": "ferromagnetic", "kind_of_order_is_decided_in_this_method": false}, "notes_on_the_results": {"notes": ["Electrons, whose edge lies at the zone-boundary point k = (0.5, 0.5, 0): 21.0 mₑ at 10° from b, 90 at 19° from the normal to the bc plane and 220 at 19° from c, with a harmonic mean of 47.4. Their density-of-states mass, that of one band with both spins which would hold as many carriers as all their valleys do, is 9.34 mₑ. At the edge's own wavevector, the next band of its spin lies 0.16 eV higher. Among the states within 0.1 eV of the edge, that vertical distance falls to about 0.10 eV. The other spin's edge lies about 0.99 eV higher.", "The gap of these bands, 1.16 eV, is well under HSE06's, 2.06, so their edges may be other states than the real ones, or have other shapes.", "The remaining notes are on the crystal's structure and ground state.", "The crystal's relaxation moved far from the starting structure.", "The crystal's relaxation began in space group P2/m with 12 atoms in the primitive cell, and didn't keep that symmetry.", "The magnetic order is undecided, since the lowest states are too close to rank with confidence. The spins lie 7.3 Å or more apart and hardly couple, so they would be paramagnetic at all but the lowest temperatures."]}, "run_times": {"this_property": ["r²SCAN+U single point with band energies, 5 runs (12 atoms, 96 k-points, spin-polarised): from 1.7 min (bands at 90 k-points) to 4.6 min (bands at 320 k-points) on 16 vCPUs (Intel Xeon), summing to 14 min.", "BoltzTraP2, band interpolation and Boltzmann transport (12 atoms, 7 bands, 407 irreducible k-points): 5 s on 4 vCPUs (Intel Xeon).", "Together these used 3.7 vCPU-hours."]}}